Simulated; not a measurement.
{"formula": "ZrNiAg", "space_group": "P4/nmm", "property": "Bader charges", "method": {"name": "r²SCAN, with Bader's analysis of the density", "program": "our DFT code", "known_error": "In our tests on over 100 crystals, our DFT code's and VASP's mean charges of an element differed by 0.01 e in the median, and by about 0.3 e at most, in perchlorates, where our DFT code's match a calculation with all the electrons."}, "notes": ["A Bader charge is not an oxidation state: in a salt it's usually smaller, and in an alloy it also counts how the atoms share the space.", "Our own script averages the atoms' charges, and gives any maximum of the density on a bond between two like atoms of a non-metal or metalloid to those atoms.", "Electrons between the atoms, as in an electride, count as an atom's unless the density has a maximum there."], "values": {"mean_charges_e": {"Zr": 1.54, "Ni": -0.91, "Ag": -0.63}, "mean_basin_volumes_Å3": {"Zr": 14.0, "Ni": 16.1, "Ag": 19.6}}, "structure": {"origin_choice": 2, "cell": {"a": 3.415, "c": 8.535}, "sites": [["Zr", "2c", 0.25, 0.25, 0.2169], ["Ni", "2c", 0.25, 0.25, 0.9167], ["Ag", "2c", 0.25, 0.25, 0.5857]], "relaxed_in": "r²SCAN", "starting_structure": "a calculated one from the Alexandria database"}, "ground_state": {"method": "r²SCAN", "program": "our DFT code", "energy_above_hull_meV_per_atom": 63, "magnetic_order": "none"}, "run_times": {"this_property": ["Our DFT code, r²SCAN single point with Bader charges (6 atoms, 800 k-points): 19 s on 4 vCPUs (AMD EPYC)."]}}